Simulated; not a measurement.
{"title": "Diffusion of Pt through hexagonal VN, by N vacancies", "series": ["Guests in hexagonal VN, on the N site", "Pt in conducting nitrides, on a non-metal's site"], "method": "Plane-wave PAW DFT in our DFT code, in a neutral periodic cell of the ideal crystal, of fixed size, at 0 K, with no zero-point energy or spin–orbit coupling. The learned potential PET-OMat-S 1.0 proposed starting structures, and gives none of the values. r²SCAN relaxed them with quicker settings: a 2×2×2 k-mesh, a smearing of 0.2 eV, coarser grids, larger cores for a host's late metals, and plane waves that fade out around 390 eV. r²SCAN's energies are single points at those structures, on a 6×6×6 mesh (interpolated from a coarser one) with that cutoff at 570 eV and a search for lower electronic and magnetic states, and are extrapolated from a smearing of 0.1 eV to none. PBEsol, RPBE and optB86b-vdW gave single points on the coarse mesh, with spin only where r²SCAN has moments and with those structures stretched to each one's own lattice, and take r²SCAN's correction for the mesh.", "search": "The potential found 8 forms and tried 60 paths between them. r²SCAN then made 14 relaxations, screened the saddles that could matter by single points, and made 10 climbing-image elastic bands, from bent starts. No saddle's vibrations were calculated. The search allows one vacancy, within 4.8 Å of the guest, and at most one host atom on a wrong site, so it leaves out clusters of vacancies. This is diffusion through the perfect lattice, while in a real film grain boundaries are often much faster.", "definitions": "The migration barrier is the highest saddle of the lowest path found on which the guest can travel without end, over the defect's lowest form. The pair has to travel as a whole, so the vacancy must also get round the guest, or leave it and come back. A binding energy is positive where the two attract. The activation energies are the highest saddle over the lone guest on its site, with and without the cost of making the vacancy, and hold at low temperature while few guests are paired. But where a vacancy costs less than the binding energy, most guests on these sites are paired in equilibrium, so the one with equilibrium vacancies counts from the pair, and equals the migration barrier. Clusters aren't allowed for. A guest that prefers another sort of site has to pay that difference too. A removed host atom goes to a reservoir at either of two limits. Each is where the host meets that pure element (body-centred cubic V; N₂ gas) or, if that comes first, where the other element's vacancies cost nothing. Each method has its own limits, which are named as in r²SCAN. These are outer bounds, which ignore antisites, the host's other compounds and any that the guest would form. A relaxation volume is by how much the defect would swell the crystal at a fixed shape (which the bulk modulus also assumes), and directions are on the conventional cell's three axes.", "known_errors": "Against measurements, the main method's activation energies with equilibrium vacancies, taken at a pure element's chemical potential or midway between the two and not at these records' narrower limits, were 51% off on average (2.25 eV, and at worst 101% too high, for Mo in MoSi₂) for 10 cases in TiC, ZrC, NbC, NiAl, MoSi₂, TiSi₂, CoSi₂ and TiN, and 9 were too high. That misses our mark for the values. The other functionals erred alike. The cell's size and the search's limits explain a part. The rest, which wasn't tested, is probably that real samples are off stoichiometry, and diffuse by clusters of defects or along boundaries. So diffusion in a real film may be many decades faster. The barrier wasn't checked apart from the other terms. In tests, a final mesh 1.6 times as dense moved 9 barriers by 0.01 eV on average (0.4% of their size, and 0.03 eV at most), and 21 vacancies' formation energies by 0.03 eV on average (1.4% of their size, and 0.13 eV at most). Cells of twice the size moved 14 barriers by 0.09 eV on average (3.0% of their size, and 0.39 eV at most), and 12 vacancies' formation energies by 0.07 eV on average (2.3% of their size, and 0.29 eV at most). VASP in our DFT code's place moved 7 barriers by 0.01 eV on average (0.3% of their size, and 0.02 eV at most), and 4 vacancies' formation energies by 0.01 eV on average (0.3% of their size, and 0.02 eV at most). The search can miss a lower path or form. Of 53 routes that a test searched again, twice as hard and with other potentials, 4 ended with a saddle or a resting form over 0.1 eV lower, and 2 with one that much higher, by up to 23% of the barrier. Binding energies are less sure in proportion. The denser mesh moved 7 of them by 0.03 eV on average (9% of their size, and 0.06 eV at most), and the larger cells moved 10 by 0.04 eV (10%, and 0.14 eV at most).", "doubts": ["Some of these results are doubtful; see the notes after them."], "host": {"name": "hexagonal VN", "structure": "WC type", "space_group": "P-6m2 (187)", "r²SCAN lattice constants, Å": [2.728, 2.728, 2.633], "r²SCAN bulk modulus, GPa": 359, "supercell": "128 sites, at least 10.53 Å from their images", "formation energy, eV per atom": {"r²SCAN": -1.35, "PBEsol": -1.38, "RPBE": -0.97, "optB86b-vdW": -1.37}, "r²SCAN mean Bader charges, e": {"V": 1.49, "N": -1.49}, "r²SCAN chemical potentials, in eV from the pure elements'": {"V-rich": {"V": 0.0, "N": -2.71}, "N-rich": {"V": -2.71, "N": 0.0}}}, "values": {"migration barrier, eV": {"r²SCAN": 3.87, "PBEsol": 3.64, "RPBE": 3.46, "optB86b-vdW": 3.61}, "vacancy's formation energy, eV": {"against pure N": {"r²SCAN": 3.86, "PBEsol": 3.91, "RPBE": 2.97, "optB86b-vdW": 3.89}, "V-rich": {"r²SCAN": 1.16, "PBEsol": 1.15, "RPBE": 1.02, "optB86b-vdW": 1.16}, "N-rich": {"r²SCAN": 3.86, "PBEsol": 3.91, "RPBE": 2.97, "optB86b-vdW": 3.89}}, "activation energy with equilibrium vacancies, eV": {"V-rich": {"r²SCAN": 3.87, "PBEsol": 3.64, "RPBE": 3.46, "optB86b-vdW": 3.61}, "N-rich": {"r²SCAN": 6.43, "PBEsol": 6.34, "RPBE": 5.22, "optB86b-vdW": 6.27}}, "binding energy of the lowest pair, eV": {"r²SCAN": 1.3, "PBEsol": 1.21, "RPBE": 1.2, "optB86b-vdW": 1.24}, "activation energy at a fixed concentration of vacancies, eV": {"r²SCAN": 2.56, "PBEsol": 2.43, "RPBE": 2.26, "optB86b-vdW": 2.38}, "r²SCAN binding energy of a pair 4.72 Å apart, partly with the quicker settings, eV": 0.24, "the path's highest hop that moves the guest": {"in which": "the guest moves 0.93 Å", "its top over the lowest pair, eV": {"r²SCAN": 1.34, "PBEsol": 1.41, "RPBE": 1.32, "optB86b-vdW": 1.41}}, "directions": "That barrier is for travel in all three dimensions.", "agreement": "r²SCAN, PBEsol, RPBE and optB86b-vdW put the migration barrier from 3.46 to 3.87 eV, a spread of 11% of r²SCAN's value."}, "rates": {"about": "Each is log₁₀ of a rate in s⁻¹, as ν exp(−E/kT) with that functional's energy. ν is 14 THz, the frequency in a sine-shaped well of the limiting hop's r²SCAN height, length and mass. That leaves out the entropy and the number of equivalent hops, which can add two or more decades, and an error of 0.1 eV is 0.75 decades at 400 °C.", "one pair's passages over the highest saddle": {"100 °C": {"r²SCAN": -39.1, "PBEsol": -36.0, "RPBE": -33.6, "optB86b-vdW": -35.7}, "400 °C": {"r²SCAN": -15.8, "PBEsol": -14.1, "RPBE": -12.8, "optB86b-vdW": -13.9}, "800 °C": {"r²SCAN": -5.0, "PBEsol": -4.0, "RPBE": -3.1, "optB86b-vdW": -3.8}}}, "the lowest form, in r²SCAN": {"form": "The guest is on a site of N, 0.62 Å from its centre. Empty site: N (2.0 Å from the guest).", "guest's nearest atoms' distances, Å": {"V": [2.2, 2.2, 2.2, 2.54, 2.54, 2.54]}, "guest's Bader charge, e": -1.17, "guest's Bader volume, Å³": 18.9, "guest's moment, μB": 0.0, "relaxation volume, Å³": 17.3, "atoms around the guest (x y z from it, Å)": "V 0.00 -2.06 0.77; V 1.78 1.03 0.77; V -1.78 1.03 0.77; V -1.42 0.82 -1.94; V 0.00 -1.64 -1.94; V 1.42 0.82 -1.94; N -1.41 2.42 -0.64; N -2.80 0.01 -0.64; N 1.41 2.42 -0.64; N -1.39 -2.43 -0.64; N 2.80 0.01 -0.64; N 1.39 -2.43 -0.64; N 0.00 0.00 -3.21; V -2.73 -1.58 0.69; V 0.00 3.16 0.69; V 2.74 -1.58 0.69; N -1.36 2.40 2.07; N -2.75 -0.02 2.07; N -1.39 -2.38 2.07; N 2.76 -0.02 2.07; N 1.36 2.40 2.07; N 1.40 -2.38 2.07"}, "the highest saddle, in r²SCAN": {"on a hop in which": "an atom of N moves 2.66 Å", "guest's nearest atoms' distances, Å": {"V": [2.22, 2.31, 2.31, 2.36, 2.62, 2.69], "N": [2.37, 2.39, 2.83]}, "guest's Bader charge, e": -1.03, "guest's Bader volume, Å³": 18.0, "guest's moment, μB": 0.03, "relaxation volume, Å³": 21.0, "atoms around the guest (x y z from it, Å)": "V 0.85 0.67 1.94; V 1.54 0.54 -1.63; V -0.66 -1.99 -0.96; V -2.08 0.58 -0.96; N -0.58 -0.26 -2.28; N 0.80 2.19 0.53; V -0.60 -1.85 1.76; V -1.97 0.58 1.75; N 0.71 -2.69 0.47; N -1.96 2.13 0.43; V 2.02 -2.10 -0.83; V -0.57 2.90 -0.88; N -0.59 -0.22 3.05; N 2.89 -0.62 -1.12; N 0.77 2.19 -2.27; N -1.97 -2.61 0.41; V 2.11 -1.83 1.77; N -3.30 -0.22 0.42; V -0.59 2.94 1.75"}, "path": {"about": "Energies here are r²SCAN's with the quicker settings, over form A, which is the lowest with the final ones. These hops can be repeated without end, and each round advances the guest by 2.73 Å along [0 1 0] on average.", "forms": {"A": {"energy, eV": 0.0, "form": "The guest is on a site of N, 0.62 Å from its centre. Empty site: N (2.0 Å from the guest)."}, "B": {"energy, eV": 0.09, "form": "The guest lies off the sites, 0.73 Å from the nearest. Empty or shared sites: N (0.7 Å from the guest), V (1.3 Å from the guest), N (3.1 Å from the guest). An atom of V (2.3 Å from the guest) lies off the sites, 1.94 Å from an atom of N."}, "C": {"energy, eV": 0.62, "form": "The guest is on a site of N, 0.49 Å from its centre. Empty site: N (2.5 Å from the guest)."}, "D": {"energy, eV": 1.01, "form": "The guest lies off the sites, 0.97 Å from the nearest. Empty sites: N (1.0 Å from the guest), N (1.9 Å from the guest)."}}, "hops": [{"from": "A", "to": "B", "in which": "an atom of N moves 2.78 Å", "top, eV": null, "note": "Its top wasn't converged in DFT, but was judged to lie below the highest."}, {"from": "B", "to": "C", "in which": "an atom of N moves 2.66 Å", "top, eV": 3.84}, {"from": "C", "to": "D", "in which": "the guest moves 0.86 Å", "top, eV": 1.21}, {"from": "D", "to": "D", "in which": "the guest moves 0.93 Å", "top, eV": 1.32}, {"from": "D", "to": "C", "in which": "the guest moves 0.86 Å", "top, eV": 1.21}, {"from": "C", "to": "B", "in which": "an atom of N moves 2.66 Å", "top, eV": 3.84}, {"from": "B", "to": "A", "in which": "an atom of N moves 2.78 Å", "top, eV": null, "note": "Its top wasn't converged in DFT, but was judged to lie below the highest."}]}, "notes_on_the_results": {"doubts": ["In r²SCAN the guest and a vacancy on the N sites still attract by 0.24 eV when 4.72 Å apart. If that comes from the cell's size, that site's solution, binding and activation energies are off by up to as much.", "A host atom's hop limits the path, and atoms can take wrong sites well under its top. Cycles with two host atoms on wrong sites weren't tried, so the barrier is an upper bound."]}, "run_times": ["r²SCAN relaxation of the perfect supercell, in our DFT code (128 atoms): 50 s on 16 vCPUs (AMD EPYC).", "r²SCAN single points at the full cutoff, on the fine mesh with a search for lower electronic states, and on the coarse mesh, in our DFT code, 9 runs (127 to 128 atoms): 35 to 109 s each on one H100.", "single points in PBEsol, RPBE, optB86b-vdW, in our DFT code, 4 runs (127 to 128 atoms): 10 to 126 s each on one H100.", "relaxations of a reference crystal or molecule in each functional, in our DFT code, 8 runs (1 to 2 atoms): 5 to 28 s each on 8 vCPUs (AMD EPYC, AMD EPYC 9755).", "a search for forms and paths with the learned potential PET-OMat-S 1.0, which only proposes structures (127 atoms): 548 s on 8 vCPUs (AMD EPYC).", "a stretch of the search for the lowest path, which is many r²SCAN relaxations and elastic bands, in our DFT code (127 atoms): 217 s on one H100.", "a search for single sites' forms with the learned potential PET-OMat-S 1.0, which only proposes structures, 2 runs (127 to 128 atoms): 94 to 530 s each on 4 vCPUs (AMD EPYC).", "r²SCAN relaxations of one site, in our DFT code, 2 runs (127 to 128 atoms): 49 to 84 s each on 8 vCPUs (AMD EPYC, AMD EPYC 9755)."]}